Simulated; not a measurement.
{"series": "on α-cristobalite SiO₂(101) with 4.9 single silanols per nm²: first M(C₅H₅)₂ binds at O–H and loses Cp as CpH; and in this step H₂ replaces the grafted group's Cp with H, releasing CpH", "what_changes": "the central atom M", "about": "These values are gathered from the members' own records, and the series may have further members that aren't given here. A pair of members is compared in the methods that have both. The methods disagree on it if two put it in opposite orders, each by more than any stated margin, and it's otherwise too close to tell if one is within that margin. Signs are counted likewise. A percentage is null where the mean size is within the margin. Agreement between methods doesn't show that they're right.", "quantities": [{"quantity": "the barrier from the lowest earlier minimum on the surface to the saddle, in eV", "methods_and_checks": ["Plane-wave PAW DFT on slabs in the DFT code, with no zero-point terms. A learned potential proposed the structures, r²SCAN+rVV10 converged them, and any other method is a single point on those. This sort of step missed our check against measurements. Against 4 measured apparent activation energies, of silanes with silica's OH and of water with Al–CH₃, with zero-point terms added, r²SCAN+rVV10 was off by 0.27 eV on average (31% of their mean size), and too low in 2. On the same structures the error was 0.26 eV (30%) in HSE06-D3(BJ), 0.28 eV (33%) in rev-vdW-DF2, 0.48 eV (56%) in RPBE. Of 5 differences over 0.3 eV between those cases, r²SCAN+rVV10 had the right sign in 3, and was off by 0.45 eV (55%) on average. One reference was measured in supercritical CO₂, and one is our slope through two measured rates. No barrier of a metal precursor, or on a nitride, was checked. As a rough test of energies, one molecule's ligand exchanges in r²SCAN+rVV10 released this share of a whole cycle's measured heat, which includes the film's condensation: 72% for Al₂O₃. RPBE has no dispersion term, so can put a state that dispersion binds, as it does a large adsorbed molecule, far too high. The methods' agreement is therefore also counted without it."], "members": [{"member": "Co", "note": "Its own record lists a doubt. ", "r²SCAN+rVV10": 0.73, "rev-vdW-DF2": 0.68, "RPBE": 0.73}, {"member": "Fe", "r²SCAN+rVV10": 1.08, "HSE06-D3(BJ)": 1.15, "rev-vdW-DF2": 1.01, "RPBE": 0.91, "ωB97M-V": 1.41}, {"member": "Mn", "note": "Its own record lists a doubt.", "r²SCAN+rVV10": 1.09, "HSE06-D3(BJ)": 1.1, "rev-vdW-DF2": 1.07, "RPBE": 1.01, "ωB97M-V": 1.34}, {"member": "Ni", "note": "Its own record lists a doubt.", "r²SCAN+rVV10": 0.76, "HSE06-D3(BJ)": 1.35, "rev-vdW-DF2": 0.55, "RPBE": 0.92, "ωB97M-V": 1.34}, {"member": "Ru", "note": "Its own record lists a doubt.", "r²SCAN+rVV10": 1.45, "HSE06-D3(BJ)": 1.48, "rev-vdW-DF2": 1.42, "RPBE": 1.22, "ωB97M-V": 1.53}]}, {"quantity": "the largest rise on the whole way from the reactants to the products, any desorption included, in eV", "methods_and_checks": ["Plane-wave PAW DFT on slabs in the DFT code, with no zero-point terms. A learned potential proposed the structures, r²SCAN+rVV10 converged them, and any other method is a single point on those. This sort of step missed our check against measurements. Against 4 measured apparent activation energies, of silanes with silica's OH and of water with Al–CH₃, with zero-point terms added, r²SCAN+rVV10 was off by 0.27 eV on average (31% of their mean size), and too low in 2. On the same structures the error was 0.26 eV (30%) in HSE06-D3(BJ), 0.28 eV (33%) in rev-vdW-DF2, 0.48 eV (56%) in RPBE. Of 5 differences over 0.3 eV between those cases, r²SCAN+rVV10 had the right sign in 3, and was off by 0.45 eV (55%) on average. One reference was measured in supercritical CO₂, and one is our slope through two measured rates. No barrier of a metal precursor, or on a nitride, was checked. As a rough test of energies, one molecule's ligand exchanges in r²SCAN+rVV10 released this share of a whole cycle's measured heat, which includes the film's condensation: 72% for Al₂O₃. RPBE has no dispersion term, so can put a state that dispersion binds, as it does a large adsorbed molecule, far too high. The methods' agreement is therefore also counted without it."], "members": [{"member": "Co", "note": "Its own record lists a doubt. ", "r²SCAN+rVV10": 1.7, "HSE06-D3(BJ)": 1.31, "rev-vdW-DF2": 2.23, "RPBE": 1.36, "ωB97M-V": 1.33}, {"member": "Fe", "r²SCAN+rVV10": 1.38, "HSE06-D3(BJ)": 1.18, "rev-vdW-DF2": 1.28, "RPBE": 1.1, "ωB97M-V": 1.41}, {"member": "Mn", "note": "Its own record lists a doubt.", "r²SCAN+rVV10": 1.27, "HSE06-D3(BJ)": 1.2, "rev-vdW-DF2": 1.17, "RPBE": 1.09, "ωB97M-V": 1.34}, {"member": "Ni", "note": "Its own record lists a doubt.", "r²SCAN+rVV10": 1.72, "HSE06-D3(BJ)": 1.54, "rev-vdW-DF2": 2.28, "RPBE": 1.54, "ωB97M-V": 1.47}, {"member": "Ru", "note": "Its own record lists a doubt.", "r²SCAN+rVV10": 3.19, "HSE06-D3(BJ)": 3.05, "rev-vdW-DF2": 3.36, "RPBE": 2.52, "ωB97M-V": 3.22}], "agreement": {"margin": 0.03, "all methods but RPBE": {"on_each_member's_sign": {"agree": 5, "disagree": 0}, "on_each_pair's_order": {"agree": 6, "disagree": 1, "too_close_to_tell": 3}}, "all methods": {"on_each_member's_sign": {"agree": 5, "disagree": 0}, "on_each_pair's_order": {"agree": 6, "disagree": 1, "too_close_to_tell": 3}}, "HSE06-D3(BJ) against r²SCAN+rVV10": {"on_each_member's_sign": {"agree": 5, "disagree": 0}, "on_each_pair's_order": {"agree": 8, "disagree": 0, "too_close_to_tell": 2}, "mean_difference": -0.196, "mean_absolute_difference_as_percent_of_the_mean_size": 10.6, "mean_absolute_difference_in_changes_between_members_as_percent_of_their_mean_size": 16.7}, "rev-vdW-DF2 against r²SCAN+rVV10": {"on_each_member's_sign": {"agree": 5, "disagree": 0}, "on_each_pair's_order": {"agree": 9, "disagree": 0, "too_close_to_tell": 1}, "mean_difference": 0.212, "mean_absolute_difference_as_percent_of_the_mean_size": 15.8, "mean_absolute_difference_in_changes_between_members_as_percent_of_their_mean_size": 46.7}, "ωB97M-V against r²SCAN+rVV10": {"on_each_member's_sign": {"agree": 5, "disagree": 0}, "on_each_pair's_order": {"agree": 7, "disagree": 1, "too_close_to_tell": 2}, "mean_difference": -0.098, "mean_absolute_difference_as_percent_of_the_mean_size": 8.1, "mean_absolute_difference_in_changes_between_members_as_percent_of_their_mean_size": 27.8}, "RPBE against r²SCAN+rVV10": {"on_each_member's_sign": {"agree": 5, "disagree": 0}, "on_each_pair's_order": {"agree": 8, "disagree": 0, "too_close_to_tell": 2}, "mean_difference": -0.33, "mean_absolute_difference_as_percent_of_the_mean_size": 17.8, "mean_absolute_difference_in_changes_between_members_as_percent_of_their_mean_size": 27.3}}}, {"quantity": "the saddle's energy from the gas, in eV", "methods_and_checks": ["Plane-wave PAW DFT on slabs in the DFT code, with no zero-point terms. A learned potential proposed the structures, r²SCAN+rVV10 converged them, and any other method is a single point on those. This sort of step missed our check against measurements. Against 4 measured apparent activation energies, of silanes with silica's OH and of water with Al–CH₃, with zero-point terms added, r²SCAN+rVV10 was off by 0.27 eV on average (31% of their mean size), and too low in 2. On the same structures the error was 0.26 eV (30%) in HSE06-D3(BJ), 0.28 eV (33%) in rev-vdW-DF2, 0.48 eV (56%) in RPBE. Of 5 differences over 0.3 eV between those cases, r²SCAN+rVV10 had the right sign in 3, and was off by 0.45 eV (55%) on average. One reference was measured in supercritical CO₂, and one is our slope through two measured rates. No barrier of a metal precursor, or on a nitride, was checked. As a rough test of energies, one molecule's ligand exchanges in r²SCAN+rVV10 released this share of a whole cycle's measured heat, which includes the film's condensation: 72% for Al₂O₃. RPBE has no dispersion term, so can put a state that dispersion binds, as it does a large adsorbed molecule, far too high. The methods' agreement is therefore also counted without it."], "members": [{"member": "Co", "note": "Its own record lists a doubt. ", "r²SCAN+rVV10": 0.51, "HSE06-D3(BJ)": 1.15, "rev-vdW-DF2": -0.03, "RPBE": 0.39, "ωB97M-V": 1.26}, {"member": "Fe", "r²SCAN+rVV10": 1.02, "HSE06-D3(BJ)": 1.09, "rev-vdW-DF2": 1.0, "RPBE": 1.1, "ωB97M-V": 1.36}, {"member": "Mn", "note": "Its own record lists a doubt.", "r²SCAN+rVV10": 1.02, "HSE06-D3(BJ)": 1.02, "rev-vdW-DF2": 1.01, "RPBE": 1.09, "ωB97M-V": 1.25}, {"member": "Ni", "note": "Its own record lists a doubt.", "r²SCAN+rVV10": 0.68, "HSE06-D3(BJ)": 1.26, "rev-vdW-DF2": 0.47, "RPBE": 0.97, "ωB97M-V": 1.24}, {"member": "Ru", "note": "Its own record lists a doubt.", "r²SCAN+rVV10": 1.03, "HSE06-D3(BJ)": 1.11, "rev-vdW-DF2": 1.06, "RPBE": 1.17, "ωB97M-V": 1.15}], "agreement": {"margin": 0.03, "all methods but RPBE": {"on_each_member's_sign": {"agree": 4, "disagree": 0, "too_close_to_tell": 1}, "on_each_pair's_order": {"agree": 0, "disagree": 8, "too_close_to_tell": 2}}, "all methods": {"on_each_member's_sign": {"agree": 4, "disagree": 0, "too_close_to_tell": 1}, "on_each_pair's_order": {"agree": 0, "disagree": 8, "too_close_to_tell": 2}}, "HSE06-D3(BJ) against r²SCAN+rVV10": {"on_each_member's_sign": {"agree": 5, "disagree": 0}, "on_each_pair's_order": {"agree": 1, "disagree": 6, "too_close_to_tell": 3}, "mean_difference": 0.274, "mean_absolute_difference_as_percent_of_the_mean_size": 32.2, "mean_absolute_difference_in_changes_between_members_as_percent_of_their_mean_size": 129.7}, "rev-vdW-DF2 against r²SCAN+rVV10": {"on_each_member's_sign": {"agree": 4, "disagree": 0, "too_close_to_tell": 1}, "on_each_pair's_order": {"agree": 7, "disagree": 0, "too_close_to_tell": 3}, "mean_difference": -0.15, "mean_absolute_difference_as_percent_of_the_mean_size": 19.0, "mean_absolute_difference_in_changes_between_members_as_percent_of_their_mean_size": 97.1}, "ωB97M-V against r²SCAN+rVV10": {"on_each_member's_sign": {"agree": 5, "disagree": 0}, "on_each_pair's_order": {"agree": 2, "disagree": 2, "too_close_to_tell": 6}, "mean_difference": 0.4, "mean_absolute_difference_as_percent_of_the_mean_size": 46.9, "mean_absolute_difference_in_changes_between_members_as_percent_of_their_mean_size": 115.2}, "RPBE against r²SCAN+rVV10": {"on_each_member's_sign": {"agree": 5, "disagree": 0}, "on_each_pair's_order": {"agree": 7, "disagree": 0, "too_close_to_tell": 3}, "mean_difference": 0.092, "mean_absolute_difference_as_percent_of_the_mean_size": 16.4, "mean_absolute_difference_in_changes_between_members_as_percent_of_their_mean_size": 64.5}}}, {"quantity": "the adsorption energy, in eV", "methods_and_checks": ["Plane-wave PAW DFT on slabs in the DFT code, with no zero-point terms. A learned potential proposed the structures, r²SCAN+rVV10 converged them, and any other method is a single point on those. This sort of step missed our check against measurements. Against 4 measured apparent activation energies, of silanes with silica's OH and of water with Al–CH₃, with zero-point terms added, r²SCAN+rVV10 was off by 0.27 eV on average (31% of their mean size), and too low in 2. On the same structures the error was 0.26 eV (30%) in HSE06-D3(BJ), 0.28 eV (33%) in rev-vdW-DF2, 0.48 eV (56%) in RPBE. Of 5 differences over 0.3 eV between those cases, r²SCAN+rVV10 had the right sign in 3, and was off by 0.45 eV (55%) on average. One reference was measured in supercritical CO₂, and one is our slope through two measured rates. No barrier of a metal precursor, or on a nitride, was checked. As a rough test of energies, one molecule's ligand exchanges in r²SCAN+rVV10 released this share of a whole cycle's measured heat, which includes the film's condensation: 72% for Al₂O₃. RPBE has no dispersion term, so can put a state that dispersion binds, as it does a large adsorbed molecule, far too high. The methods' agreement is therefore also counted without it."], "members": [{"member": "Co", "note": "Its own record lists a doubt. ", "r²SCAN+rVV10": -0.22, "HSE06-D3(BJ)": 0.27, "rev-vdW-DF2": -0.71, "RPBE": -0.33, "ωB97M-V": 0.29}, {"member": "Fe", "r²SCAN+rVV10": -0.06, "HSE06-D3(BJ)": -0.05, "rev-vdW-DF2": -0.02, "RPBE": 0.19, "ωB97M-V": -0.05}, {"member": "Mn", "note": "Its own record lists a doubt.", "r²SCAN+rVV10": -0.07, "HSE06-D3(BJ)": -0.08, "rev-vdW-DF2": -0.06, "RPBE": 0.08, "ωB97M-V": -0.09}, {"member": "Ni", "note": "Its own record lists a doubt.", "r²SCAN+rVV10": -0.08, "HSE06-D3(BJ)": -0.1, "rev-vdW-DF2": -0.08, "RPBE": 0.05, "ωB97M-V": -0.09}, {"member": "Ru", "note": "Its own record lists a doubt.", "r²SCAN+rVV10": -0.42, "HSE06-D3(BJ)": -0.37, "rev-vdW-DF2": -0.35, "RPBE": -0.05, "ωB97M-V": -0.39}], "agreement": {"margin": 0.03, "all methods but RPBE": {"on_each_member's_sign": {"agree": 3, "disagree": 1, "too_close_to_tell": 1}, "on_each_pair's_order": {"agree": 3, "disagree": 4, "too_close_to_tell": 3}}, "all methods": {"on_each_member's_sign": {"agree": 1, "disagree": 4}, "on_each_pair's_order": {"agree": 3, "disagree": 4, "too_close_to_tell": 3}}, "HSE06-D3(BJ) against r²SCAN+rVV10": {"on_each_member's_sign": {"agree": 4, "disagree": 1}, "on_each_pair's_order": {"agree": 4, "disagree": 3, "too_close_to_tell": 3}, "mean_difference": 0.104, "mean_absolute_difference_as_percent_of_the_mean_size": 68.2, "mean_absolute_difference_in_changes_between_members_as_percent_of_their_mean_size": 124.1}, "rev-vdW-DF2 against r²SCAN+rVV10": {"on_each_member's_sign": {"agree": 4, "disagree": 0, "too_close_to_tell": 1}, "on_each_pair's_order": {"agree": 6, "disagree": 1, "too_close_to_tell": 3}, "mean_difference": -0.074, "mean_absolute_difference_as_percent_of_the_mean_size": 71.8, "mean_absolute_difference_in_changes_between_members_as_percent_of_their_mean_size": 133.3}, "ωB97M-V against r²SCAN+rVV10": {"on_each_member's_sign": {"agree": 4, "disagree": 1}, "on_each_pair's_order": {"agree": 4, "disagree": 3, "too_close_to_tell": 3}, "mean_difference": 0.104, "mean_absolute_difference_as_percent_of_the_mean_size": 68.2, "mean_absolute_difference_in_changes_between_members_as_percent_of_their_mean_size": 126.4}, "RPBE against r²SCAN+rVV10": {"on_each_member's_sign": {"agree": 2, "disagree": 3}, "on_each_pair's_order": {"agree": 6, "disagree": 1, "too_close_to_tell": 3}, "mean_difference": 0.158, "mean_absolute_difference_as_percent_of_the_mean_size": 118.8, "mean_absolute_difference_in_changes_between_members_as_percent_of_their_mean_size": 124.1}}}, {"quantity": "the reaction energy, in eV", "methods_and_checks": ["Plane-wave PAW DFT on slabs in the DFT code, with no zero-point terms. A learned potential proposed the structures, r²SCAN+rVV10 converged them, and any other method is a single point on those. This sort of step missed our check against measurements. Against 4 measured apparent activation energies, of silanes with silica's OH and of water with Al–CH₃, with zero-point terms added, r²SCAN+rVV10 was off by 0.27 eV on average (31% of their mean size), and too low in 2. On the same structures the error was 0.26 eV (30%) in HSE06-D3(BJ), 0.28 eV (33%) in rev-vdW-DF2, 0.48 eV (56%) in RPBE. Of 5 differences over 0.3 eV between those cases, r²SCAN+rVV10 had the right sign in 3, and was off by 0.45 eV (55%) on average. One reference was measured in supercritical CO₂, and one is our slope through two measured rates. No barrier of a metal precursor, or on a nitride, was checked. As a rough test of energies, one molecule's ligand exchanges in r²SCAN+rVV10 released this share of a whole cycle's measured heat, which includes the film's condensation: 72% for Al₂O₃. RPBE has no dispersion term, so can put a state that dispersion binds, as it does a large adsorbed molecule, far too high. The methods' agreement is therefore also counted without it."], "members": [{"member": "Co", "note": "Its own record lists a doubt. ", "r²SCAN+rVV10": 1.48, "HSE06-D3(BJ)": 1.31, "rev-vdW-DF2": 1.52, "RPBE": 1.03, "ωB97M-V": 1.33}, {"member": "Fe", "r²SCAN+rVV10": 1.32, "HSE06-D3(BJ)": 1.12, "rev-vdW-DF2": 1.26, "RPBE": 0.89, "ωB97M-V": 1.14}, {"member": "Mn", "note": "Its own record lists a doubt.", "r²SCAN+rVV10": 1.2, "HSE06-D3(BJ)": 1.12, "rev-vdW-DF2": 1.11, "RPBE": 0.79, "ωB97M-V": 1.15}, {"member": "Ni", "note": "Its own record lists a doubt.", "r²SCAN+rVV10": 1.53, "HSE06-D3(BJ)": 1.35, "rev-vdW-DF2": 1.92, "RPBE": 1.55, "ωB97M-V": 1.31}, {"member": "Ru", "note": "Its own record lists a doubt.", "r²SCAN+rVV10": 2.68, "HSE06-D3(BJ)": 2.53, "rev-vdW-DF2": 2.99, "RPBE": 2.48, "ωB97M-V": 2.56}], "agreement": {"margin": 0.03, "all methods but RPBE": {"on_each_member's_sign": {"agree": 5, "disagree": 0}, "on_each_pair's_order": {"agree": 8, "disagree": 0, "too_close_to_tell": 2}}, "all methods": {"on_each_member's_sign": {"agree": 5, "disagree": 0}, "on_each_pair's_order": {"agree": 8, "disagree": 0, "too_close_to_tell": 2}}, "HSE06-D3(BJ) against r²SCAN+rVV10": {"on_each_member's_sign": {"agree": 5, "disagree": 0}, "on_each_pair's_order": {"agree": 9, "disagree": 0, "too_close_to_tell": 1}, "mean_difference": -0.156, "mean_absolute_difference_as_percent_of_the_mean_size": 9.5, "mean_absolute_difference_in_changes_between_members_as_percent_of_their_mean_size": 8.5}, "rev-vdW-DF2 against r²SCAN+rVV10": {"on_each_member's_sign": {"agree": 5, "disagree": 0}, "on_each_pair's_order": {"agree": 10, "disagree": 0}, "mean_difference": 0.118, "mean_absolute_difference_as_percent_of_the_mean_size": 10.8, "mean_absolute_difference_in_changes_between_members_as_percent_of_their_mean_size": 42.0}, "ωB97M-V against r²SCAN+rVV10": {"on_each_member's_sign": {"agree": 5, "disagree": 0}, "on_each_pair's_order": {"agree": 8, "disagree": 0, "too_close_to_tell": 2}, "mean_difference": -0.144, "mean_absolute_difference_as_percent_of_the_mean_size": 8.8, "mean_absolute_difference_in_changes_between_members_as_percent_of_their_mean_size": 12.6}, "RPBE against r²SCAN+rVV10": {"on_each_member's_sign": {"agree": 5, "disagree": 0}, "on_each_pair's_order": {"agree": 10, "disagree": 0}, "mean_difference": -0.294, "mean_absolute_difference_as_percent_of_the_mean_size": 18.4, "mean_absolute_difference_in_changes_between_members_as_percent_of_their_mean_size": 36.9}}}]}